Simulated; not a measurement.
{"formula": "CaMoO4", "space_group": "I4_1/a", "property": "relaxed structure and ground state", "method": {"name": "vdW-DF3-opt2", "program": "VASP 6.6.1", "in_general": "The crystal is relaxed with density functional theory in VASP, a plane-wave PAW code, using vdW-DF3-opt2, a nonlocal van der Waals functional, with spin. DFT starts from a learned potential's guess (PET-MAD or PET-OMat) where that lies near the starting structure, and from the starting structure too where the guess goes far. A few collinear magnetic orders are tried wherever a moment survives, and the relaxation keeps the starting symmetry unless such an order lowers it. All this is at 0 K, for perfectly ordered crystals, without zero-point energy, spin–orbit coupling or a Hubbard U. VASP gives the energies, forces and stresses, and our own optimiser moves the atoms and the cell, with the stress corrected for the finite cutoff."}, "structure": {"origin_choice": 2, "cell": {"a": 5.219, "c": 11.352}, "sites": [["Ca", "4a", 0, 0.25, 0.125], ["Mo", "4b", 0, 0.25, 0.625], ["O", "16f", 0.1521, 0.0061, 0.7104]], "relaxed_in": "vdW-DF3-opt2", "starting_structure": "a measured one from the Crystallography Open Database", "before_relaxation": {"space_group": "I4_1/a", "origin_choice": 2, "cell": {"a": 5.224, "c": 11.428}, "sites": [["Ca", "4a", 0, 0.25, 0.125], ["Mo", "4b", 0, 0.25, 0.625], ["O", "16f", 0.1481, 0.0066, 0.7094]]}}, "values": {"volume_Å3_per_atom": 12.88, "density_g_per_cm3": 4.3, "formation_energy_eV_per_atom": -2.741, "band_gap_eV": 3.31, "least_direct_gap_eV": 3.31, "magnetic_order": "none"}, "measured": ["Measured at 298 K: a = 5.224 Å and c = 11.428 Å (Murai et al., Journal of Mineralogical and Petrological Sciences, 2023; COD 1570754). The relaxed volume is 0.9% smaller. In the measured cell, the relaxed fractional coordinates put every atom within 0.03 Å of its measured place."], "notes_on_the_results": {"notes": ["Relaxed CaMoO₄: space group I4_1/a, 12 atoms in the primitive cell, 12.88 Å³ per atom, 4.30 g/cm³", "Neighbours: Ca has 8 O (4 at 2.43 and 4 at 2.45 Å) [CaO₈ triangular dodecahedron]. Mo has 4 O at 1.79 Å [MoO₄ tetrahedron, angles 107 to 114°]. O has 1 Mo at 1.79 Å and 2 Ca at 2.43 and 2.45 Å. The shortest Ca–Mo distance is 3.69 Å, Ca–Ca 3.86 Å and Mo–Mo 3.86 Å.", "Formation energy: −2.741 eV per atom, from fcc Ca (space group Fm-3m), bcc Mo (space group Im-3m) and O₂ molecules.", "Magnetism: no moments survive from a start with parallel spins.", "Band gap (vdW-DF3-opt2): 3.31 eV, direct, at Γ."]}, "run_times": {"this_calculation": ["VASP, vdW-DF3-opt2 single point, 2 runs (12 atoms): 40 s (32 k-points, spin-polarised, light settings) and 78 s (128 k-points) on 16 vCPUs (Intel Xeon).", "The learned potential PET-OMat, finite-difference Hessian to precondition DFT's relaxation (12 atoms): 11 s on 4 vCPUs (AMD EPYC).", "VASP, vdW-DF3-opt2 relaxation (12 atoms, 32 k-points, 3 steps): 73 s on 16 vCPUs (AMD EPYC).", "VASP, vdW-DF3-opt2 single point with band energies (12 atoms, 75 k-points, bands at 83 k-points): 1.8 min on 16 vCPUs (AMD EPYC).", "Together these used 80 vCPU-minutes."]}}